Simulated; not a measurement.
{"what": "Decomposition of Ir(MeCp)(chd) in the gas", "formula": "IrC12H15", "abbreviations": {"MeCp": "methylcyclopentadienyl, C6H7", "chd": "1,3-cyclohexadiene, C6H8"}, "about": "The first step by which one uncharged molecule falls into two, in the gas, which competes with atomic layer deposition. Routes of several steps, chains of radicals, reactions between molecules and those on surfaces weren't searched, and any of them can be far faster. The molecule is a precursor, a co-reactant or a possible by-product of a cycle that deposits a conductor, and may never have been made. Formulas show which atoms are joined, and no multiple bonds.", "method": {"program": "The DFT code, in Gaussian basis sets, with all electrons and scalar relativity (X2C), but for the values that are marked as in plane waves.", "search": "The learned potential OrbMol-v2 searched each species' shapes, conformers and spins. It also ranked the breaking of every bond outside a ring, and the usual eliminations, in which an atom or group moves through a ring of up to six to another that then leaves. It sought the saddles of up to six with low products. DFT followed the loss of each ligand from a metal, and what the potential found likeliest of the rest. Retro-ene steps, those that break two bonds of a ring, and most within one alkyl group weren't searched.", "structures": "The lowest few forms of each low spin, and the saddles, were relaxed in PBE0-D3(BJ), which also gave the harmonic vibrations. That used x2c-TZVPPall on C and H, and the energies' basis on other atoms.", "energies": "Single points on those structures, each with a search for lower electronic states, in x2c-TZVPPall (quadruple zeta from K on) with added diffuse functions, and with no counterpoise correction. Open shells are unrestricted, and so is a singlet where that lowers it. Each species has the spin that is lowest in ωB97M-V, which is the main method, and a saddle has the molecule's. ωB97M(2) is a double hybrid, which can fail badly for a partly filled d shell.", "CCSD(T)": "On restricted Hartree–Fock orbitals, in x2c-TZVPPall, plus MP2's change on going to x2c-QZVPPall with added diffuse functions. Hf to Hg instead have cc-pwCVTZ-PP and cc-pwCVQZ-PP, with core potentials. The valence is correlated, with any shells just under it. It isn't extrapolated to a complete basis.", "plane_waves": "Four functionals that are used on metals' surfaces are shown for comparison, and enter no rate. They are PAW single points on the same structures and spins, with 10 Å or more between periodic images, and cutoffs centred on 510 or 570 eV. RPBE has no dispersion, and optB88-vdW is close kin to rev-vdW-DF2, so their agreement shows little.", "thermal_terms": "An ideal gas of rigid rotors with unscaled harmonic vibrations, in one conformer. The entropy of modes under about 100 cm⁻¹ is damped by Grimme's formula. All the methods share these terms, and the spin–orbit shift.", "charges_and_bond_orders": "Intrinsic charges come from the DFT code's own form of intrinsic atomic orbitals, and bond orders are Wiberg–Mayer indices in similar orbitals.", "rates": "A channel with a saddle has transition-state theory's rate, with no tunnelling. One without is a rough ceiling, as no path was calculated: the equilibrium constant, times the rate at which its products would rejoin at every collision of hard spheres 5 Å across. That ceiling and kT/h cap every channel. A barrier to rejoining, a change of spin or the need to line up can make the real rate lower by powers of ten. Each is then slowed to 100 Pa of N2 by Lindemann and Hinshelwood's formula, with strong collisions and harmonic states. They're forward rates alone, and an error of 10 kJ/mol changes one 8-fold at 300 °C. The shared entropies' error can be tenfold too, and isn't in the spread."}, "check_against_measurements": "A check on 9 measured activation energies (of β-hydride elimination from alkyls of B, Al and Ga, and of the decay of SiH4, Si2H6 and GeH4) missed its marks, as only 5 gave a saddle in PBE0. With ωB97M-V added for such saddles, 9 of the same cases give one, and ωB97M-V is off by a mean of 10 kJ/mol (6.3%), and most on Si2H6, whose saddle lies under its products. Its changes between like molecules are 83% off, and too few are clear for a verdict. On 36 measured main-group bond enthalpies (nearly all to H, halogens or alkyls, and none of them to Ga or In), ωB97M-V is off by a mean of 10 kJ/mol (3.1%), and passes the marks that were set beforehand. On 25 measured binding enthalpies of neutral ligands (mostly CO on transition metals, and amines and ethers on group 13), ωB97M-V is off by a mean of 13 kJ/mol (12%), and misses the marks that were set beforehand. On 30 measured transition metals' bond enthalpies (nearly all to F, Cl or methyl, and none of them to Zr or Hf), ωB97M-V is off by a mean of 18 kJ/mol (4.8%), and passes the marks that were set beforehand. Those had too few cases like this molecule's fastest channel to check it. Against 5 measured rates of silanes' and aluminium alkyls' eliminations at high pressure, the rates were off by a mean factor of 18.1 in ωB97M-V, 19.8 in PBE0-D3(BJ) and 86.0 in r²SCAN-D4. As free-energy barriers, in ωB97M-V, 8 differences between them of over 0.2 eV (0.68 on average) were 29% off, and 100% had the right sign. So ωB97M-V missed our pass mark (tenfold, with differences under 50% off and 85% right in sign). No transition metal's rate was checked, nor the slowing at low pressure.", "searched": {"starts_of_the_molecule": 42, "channels_ranked_by_the_learned_potential": 21, "saddles_sought": 1, "saddles_that_it_found": 1}, "doubts": ["A cyclic diene can pass its hydrogens to the metal and on to another ligand, or lose them as H2, in several steps, which the total lacks."], "channels": [{"reaction": "Ir(MeCp)(chd) → IrH(chd) + cyclo[C(CH2)CHCHCHCH]", "how": "H moves from C to Ir, in a form in which a ligand has partly or wholly let go of the metal", "products_less_the_molecule": {"enthalpy_at_298_K_kJ_per_mol": {"ωB97M-V": 379.9, "PBE0-D3(BJ)": 379.8, "r²SCAN-D4": 356.8, "ωB97M(2)": 402.0, "CCSD(T)": 368.5}, "agreement": "They agree on its sign, and span 45 kJ/mol, or 12% of ωB97M-V's.", "the_same_in_plane_waves": {"rev-vdW-DF2": 334.4, "r²SCAN+rVV10": 361.5, "optB88-vdW": 318.6, "RPBE": 278.3}, "spin–orbit_shift_within_those_kJ_per_mol (self-consistent two-component PBE0's)": -3.9, "PBE0-D3(BJ)_entropy_at_298_K_and_1_bar_J_per_mol_K": 189}, "saddle": {"notes": "It's the lowest of 24 tries with the learned potential, refined in PBE0-D3(BJ). Only the potential's own saddle, which lies close by, was followed downhill to both sides. At the saddle these bonds of the molecule are already open: Ir–C (3.55 Å), Ir–C (3.64 Å). So it may join an isomer of the molecule to a complex of the products. The opening's own barrier wasn't calculated, which makes the rate a ceiling for this route, and another molecule's saddle may be of another kind. In ωB97M-V's enthalpy it lies below the separate products.", "over_the_molecule": {"enthalpy_at_298_K_kJ_per_mol": {"ωB97M-V": 213.6, "PBE0-D3(BJ)": 198.7, "r²SCAN-D4": 179.2, "ωB97M(2)": 215.6, "CCSD(T)": 204.0}, "agreement": "They agree on its sign, and span 36 kJ/mol, or 17% of ωB97M-V's.", "the_same_in_plane_waves": {"rev-vdW-DF2": 169.4, "r²SCAN+rVV10": 180.5, "optB88-vdW": 163.4, "RPBE": 171.4}, "spin–orbit_shift_within_those_kJ_per_mol (self-consistent two-component PBE0's)": 0.6, "PBE0-D3(BJ)_entropy_at_298_K_and_1_bar_J_per_mol_K": 4}, "in_PBE0-D3(BJ)": {"imaginary_wavenumber_cm⁻¹": 570, "breaking": [{"bond": "C–H", "length_Å": 1.513, "PBE0_order": 0.44}, {"bond": "Ir–C", "length_Å": 3.639, "PBE0_order": 0.05}], "forming": [{"bond": "Ir–H", "length_Å": 1.647, "PBE0_order": 0.4}], "atoms_Å": "Ir 0.000 0.000 0.000; C -1.043 0.573 1.809; H -0.885 1.595 2.139; H -1.315 0.922 0.363; H -2.058 0.230 1.983; C 0.026 -0.360 2.098; C 1.409 0.021 2.311; H 1.780 1.035 2.318; C 2.108 -1.126 2.627; H 3.164 -1.177 2.850; C 1.216 -2.232 2.604; H 1.492 -3.261 2.791; C -0.045 -1.789 2.276; H -0.945 -2.379 2.180; C 1.550 -0.270 -1.400; H 2.478 0.251 -1.206; C 0.444 0.415 -2.018; H 0.531 1.435 -2.362; C -0.780 -0.308 -1.951; H -1.675 0.238 -2.228; C -0.825 -1.792 -2.218; H -1.775 -2.187 -1.853; H -0.819 -1.957 -3.301; C 0.350 -2.514 -1.545; H 0.925 -3.090 -2.278; H -0.009 -3.228 -0.803; C 1.264 -1.537 -0.858; H 1.986 -1.950 -0.159"}}, "ceiling_on_the_forward_rate_at_300_°C": {"log10_per_s_in_100_Pa_of_N2": {"ωB97M-V": -14.9, "PBE0-D3(BJ)": -14.9, "r²SCAN-D4": -12.8, "ωB97M(2)": -16.9, "CCSD(T)": -13.8}, "in_ωB97M-V": {"at_high_pressure": {"log10_per_s": -14.9, "Arrhenius_energy_kJ_per_mol": 381, "log10_of_the_prefactor_per_s": 19.8}, "log10_of_the_share_of_10_Pa_of_this_reactant_that_this_step_alone_would_split_at_equilibrium": -10.3}}}, {"reaction": "Ir(MeCp)(chd) → Ir(cyclo[CH2CHCHCHCHCH])(MeCp) + H", "how": "a covalent bond breaks", "products_less_the_molecule": {"enthalpy_at_298_K_kJ_per_mol": {"ωB97M-V": 376.3, "PBE0-D3(BJ)": 361.0, "r²SCAN-D4": 351.8, "ωB97M(2)": 378.4, "CCSD(T)": 378.0}, "agreement": "They agree on its sign, and span 27 kJ/mol, or 7% of ωB97M-V's.", "the_same_in_plane_waves": {"rev-vdW-DF2": 362.8, "r²SCAN+rVV10": 352.0, "optB88-vdW": 358.5, "RPBE": 341.1}, "spin–orbit_shift_within_those_kJ_per_mol (self-consistent two-component PBE0's)": -0.6, "PBE0-D3(BJ)_entropy_at_298_K_and_1_bar_J_per_mol_K": 124}, "ceiling_on_the_forward_rate_at_300_°C": {"log10_per_s_in_100_Pa_of_N2": {"ωB97M-V": -17.0, "PBE0-D3(BJ)": -15.6, "r²SCAN-D4": -14.8, "ωB97M(2)": -17.2, "CCSD(T)": -17.2}, "in_ωB97M-V": {"at_high_pressure": {"log10_per_s": -17.0, "Arrhenius_energy_kJ_per_mol": 380, "log10_of_the_prefactor_per_s": 17.6}, "log10_of_the_share_of_10_Pa_of_this_reactant_that_this_step_alone_would_split_at_equilibrium": -11.8}}}, {"reaction": "Ir(MeCp)(chd) → Ir(MeCp) + chd", "how": "a ligand leaves the metal", "products_less_the_molecule": {"enthalpy_at_298_K_kJ_per_mol": {"ωB97M-V": 456.4, "PBE0-D3(BJ)": 466.5, "r²SCAN-D4": 453.3, "ωB97M(2)": 500.8, "CCSD(T)": 472.9}, "agreement": "They agree on its sign, and span 47 kJ/mol, or 10% of ωB97M-V's.", "the_same_in_plane_waves": {"rev-vdW-DF2": 452.9, "r²SCAN+rVV10": 457.6, "optB88-vdW": 435.9, "RPBE": 382.7}, "spin–orbit_shift_within_those_kJ_per_mol (self-consistent two-component PBE0's)": -12.9, "PBE0-D3(BJ)_entropy_at_298_K_and_1_bar_J_per_mol_K": 220}, "spin": "Reaching the products' lowest spins needs a change of spin, whose crossing wasn't calculated.", "ceiling_on_the_forward_rate_at_300_°C": {"log10_per_s_in_100_Pa_of_N2": {"ωB97M-V": -20.3, "PBE0-D3(BJ)": -21.2, "r²SCAN-D4": -20.0, "ωB97M(2)": -24.4, "CCSD(T)": -21.8}, "in_ωB97M-V": {"at_high_pressure": {"log10_per_s": -20.3, "Arrhenius_energy_kJ_per_mol": 456, "log10_of_the_prefactor_per_s": 21.2}, "log10_of_the_share_of_10_Pa_of_this_reactant_that_this_step_alone_would_split_at_equilibrium": -13.0}}}, {"reaction": "Ir(MeCp)(chd) → Ir(chd) + MeCp", "how": "a ligand leaves the metal", "products_less_the_molecule": {"enthalpy_at_298_K_kJ_per_mol": {"ωB97M-V": 528.4, "PBE0-D3(BJ)": 514.8, "r²SCAN-D4": 489.1, "ωB97M(2)": 556.3, "CCSD(T)": 524.6}, "agreement": "They agree on its sign, and span 67 kJ/mol, or 13% of ωB97M-V's.", "the_same_in_plane_waves": {"rev-vdW-DF2": 485.6, "r²SCAN+rVV10": 492.0, "optB88-vdW": 469.3, "RPBE": 418.0}, "spin–orbit_shift_within_those_kJ_per_mol (self-consistent two-component PBE0's)": -9.4, "PBE0-D3(BJ)_entropy_at_298_K_and_1_bar_J_per_mol_K": 219}, "ceiling_on_the_forward_rate_at_300_°C": {"log10_per_s_in_100_Pa_of_N2": {"ωB97M-V": -26.9, "PBE0-D3(BJ)": -25.7, "r²SCAN-D4": -23.3, "ωB97M(2)": -29.5, "CCSD(T)": -26.6}, "in_ωB97M-V": {"at_high_pressure": {"log10_per_s": -26.9, "Arrhenius_energy_kJ_per_mol": 527, "log10_of_the_prefactor_per_s": 21.1}, "log10_of_the_share_of_10_Pa_of_this_reactant_that_this_step_alone_would_split_at_equilibrium": -16.3}}}], "these_channels_together": {"conditions": "10 Pa of the vapour in 100 Pa of N2. In ωB97M-V at 300 °C the fastest is Ir(MeCp)(chd) → IrH(chd) + cyclo[C(CH2)CHCHCHCH], which has only a ceiling. It's for single molecules, with no oligomer counted.", "fastest_of_them_at_300_°C": "the same in every method", "log10_of_the_ceiling_on_the_forward_rate_per_s": {"100 °C": {"ωB97M-V": -33.5, "PBE0-D3(BJ)": -33.1, "r²SCAN-D4": -30.2, "ωB97M(2)": -35.7, "CCSD(T)": -31.9}, "200 °C": {"ωB97M-V": -22.2, "PBE0-D3(BJ)": -22.1, "r²SCAN-D4": -19.7, "ωB97M(2)": -24.3, "CCSD(T)": -21.0}, "300 °C": {"ωB97M-V": -14.9, "PBE0-D3(BJ)": -14.8, "r²SCAN-D4": -12.8, "ωB97M(2)": -16.7, "CCSD(T)": -13.8}, "400 °C": {"ωB97M-V": -9.7, "PBE0-D3(BJ)": -9.7, "r²SCAN-D4": -7.9, "ωB97M(2)": -11.3, "CCSD(T)": -8.8}}, "spread_across_methods_in_powers_of_ten": {"100 °C": 5.5, "200 °C": 4.7, "300 °C": 4.0, "400 °C": 3.4}, "°C_at_which_the_ceiling_on_the_forward_rate_reaches_0.01_per_s": {"ωB97M-V": 640, "PBE0-D3(BJ)": 640, "r²SCAN-D4": 585, "ωB97M(2)": 690, "CCSD(T)": 610}, "°C_at_which_Ir(MeCp)(chd) → IrH(chd) + cyclo[C(CH2)CHCHCHCH]_alone_would_split_1%_of_10_Pa_of_its_reactant_at_equilibrium": {"ωB97M-V": "over 800", "PBE0-D3(BJ)": "over 800", "r²SCAN-D4": 750, "ωB97M(2)": "over 800", "CCSD(T)": 785}}, "species": [{"species": "Ir(MeCp)(chd)", "spin_in_ωB97M-V": "singlet", "spins_relaxed_in_DFT": ["singlet"], "in_PBE0-D3(BJ)": {"ligands": [{"ligand": "MeCp", "count": 1, "distances_Å": {"Ir–C": [2.173, 2.184, 2.196, 2.25, 2.251]}, "summed_bond_order": 1.39, "intrinsic_charge_e": -0.35}, {"ligand": "chd", "count": 1, "distances_Å": {"Ir–C": [2.104, 2.106, 2.119, 2.122]}, "summed_bond_order": 1.97, "intrinsic_charge_e": -0.41}], "centre's_charge_e": {"intrinsic": 0.76, "Bader": 0.54}, "dipole_moment_D": 1.13, "highest_filled_level_eV": -5.67, "orbital_gap_eV": 5.47, "zero_point_energy_kJ_per_mol": 624.0, "entropy_at_298_K_J_per_mol_K": 450, "atoms_Å": "Ir 0.000 0.000 0.000; C -2.471 1.420 1.654; H -2.835 1.649 2.659; H -2.417 2.354 1.095; H -3.205 0.776 1.168; C -1.140 0.756 1.718; C 0.128 1.410 1.748; H 0.281 2.475 1.665; C 1.143 0.427 1.892; H 2.205 0.609 1.934; C 0.511 -0.846 1.948; H 1.010 -1.796 2.057; C -0.905 -0.650 1.866; H -1.663 -1.413 1.936; C 1.111 -0.165 -1.781; H 2.172 0.046 -1.814; C 0.128 0.859 -1.917; H 0.395 1.898 -2.060; C -1.211 0.382 -1.696; H -1.968 1.155 -1.582; C -1.691 -0.876 -2.385; H -2.636 -1.186 -1.933; H -1.906 -0.666 -3.440; C -0.638 -1.973 -2.242; H -0.302 -2.332 -3.222; H -1.051 -2.839 -1.720; C 0.542 -1.446 -1.455; H 1.254 -2.205 -1.143"}}, {"species": "Ir(MeCp)", "spin_in_ωB97M-V": "triplet", "spins_relaxed_in_DFT": ["singlet", "triplet", "quintet"], "other_low_spins'_electronic_energies_over_it_kJ_per_mol": {"singlet": {"ωB97M-V": 33.1, "PBE0-D3(BJ)": 25.6, "r²SCAN-D4": 27.5, "ωB97M(2)": 18.8}}, "in_PBE0-D3(BJ)": {"ligands": [{"ligand": "MeCp", "count": 1, "distances_Å": {"Ir–C": [2.084, 2.085, 2.266, 2.267, 2.342]}, "summed_bond_order": 2.13, "intrinsic_charge_e": -0.28}], "centre's_charge_e": {"intrinsic": 0.28, "Bader": 0.1}, "atoms_Å": "Ir 0.000 0.000 0.000; C -2.649 1.509 1.630; H -3.021 1.788 2.620; H -2.579 2.420 1.034; H -3.390 0.854 1.171; C -1.328 0.834 1.740; C -0.062 1.479 1.717; H 0.099 2.542 1.625; C 0.954 0.478 1.791; H 2.017 0.649 1.862; C 0.285 -0.812 1.898; H 0.766 -1.764 2.063; C -1.121 -0.565 1.887; H -1.898 -1.311 1.945"}}, {"species": "chd", "spin_in_ωB97M-V": "singlet", "in_PBE0-D3(BJ)": {"bond_lengths_Å": {"C–H": [1.08, 1.09, 1.1], "C–C": [1.33, 1.46, 1.5, 1.52]}, "atoms_Å": "C 0.000 0.000 0.000; H 0.050 1.006 0.400; C -1.059 -0.330 -0.946; H -1.884 0.361 -1.071; C -0.996 -1.452 -1.667; H -1.762 -1.681 -2.400; C 0.181 -2.370 -1.533; H -0.088 -3.392 -1.805; H 0.949 -2.053 -2.254; C 0.758 -2.335 -0.123; H 0.102 -2.897 0.558; H 1.725 -2.841 -0.098; C 0.875 -0.931 0.388; H 1.640 -0.699 1.121"}}, {"species": "Ir(chd)", "spin_in_ωB97M-V": "doublet", "spins_relaxed_in_DFT": ["doublet", "quartet"], "in_PBE0-D3(BJ)": {"ligands": [{"ligand": "chd", "count": 1, "distances_Å": {"Ir–C": [2.036, 2.036, 2.157, 2.157]}, "summed_bond_order": 2.56, "intrinsic_charge_e": -0.12}], "centre's_charge_e": {"intrinsic": 0.12, "Bader": 0.04}, "atoms_Å": "Ir 0.000 0.000 0.000; C 2.060 0.180 -0.614; H 2.380 0.109 -1.646; C 1.646 1.393 -0.048; H 1.629 2.313 -0.618; C 1.027 1.232 1.254; H 0.490 2.097 1.636; C 1.739 0.404 2.303; H 2.584 0.973 2.707; H 1.052 0.225 3.131; C 2.191 -0.924 1.683; H 3.276 -1.060 1.760; H 1.729 -1.765 2.203; C 1.777 -0.967 0.229; H 1.867 -1.941 -0.248"}}, {"species": "MeCp", "spin_in_ωB97M-V": "doublet", "in_PBE0-D3(BJ)": {"bond_lengths_Å": {"C–H": [1.08, 1.09], "C–C": [1.35, 1.38, 1.41, 1.45, 1.46, 1.48]}, "atoms_Å": "C 0.000 0.000 0.000; H 0.446 0.921 -0.373; H -1.075 0.029 -0.204; H 0.399 -0.838 -0.580; C 0.255 -0.192 1.443; C 0.974 0.672 2.300; H 1.438 1.600 2.006; C 0.967 0.113 3.557; H 1.430 0.522 4.445; C 0.223 -1.146 3.503; H 0.053 -1.803 4.343; C -0.203 -1.323 2.229; H -0.781 -2.150 1.843"}}, {"species": "Ir(cyclo[CH2CHCHCHCHCH])(MeCp)", "spin_in_ωB97M-V": "doublet", "spins_relaxed_in_DFT": ["doublet"], "in_PBE0-D3(BJ)": {"ligands": [{"ligand": "MeCp", "count": 1, "distances_Å": {"Ir–C": [2.181, 2.19, 2.193, 2.243, 2.252]}, "summed_bond_order": 1.42, "intrinsic_charge_e": -0.34}, {"ligand": "cyclo[CH2CHCHCHCHCH]", "count": 1, "distances_Å": {"Ir–C": [2.099, 2.108, 2.131, 2.252]}, "summed_bond_order": 1.8, "intrinsic_charge_e": -0.4}], "centre's_charge_e": {"intrinsic": 0.74, "Bader": 0.52}, "atoms_Å": "Ir 0.000 0.000 0.000; C -2.155 1.580 1.919; H -2.348 1.889 2.950; H -2.095 2.477 1.303; H -3.008 0.991 1.580; C -0.894 0.792 1.835; C 0.427 1.326 1.678; H 0.678 2.369 1.571; C 1.345 0.232 1.717; H 2.416 0.304 1.615; C 0.607 -0.966 1.941; H 1.020 -1.959 2.024; C -0.768 -0.621 2.014; H -1.588 -1.305 2.165; C 0.345 -1.113 -1.756; H 0.660 -2.147 -1.722; C -1.025 -0.731 -1.679; H -1.819 -1.460 -1.583; C -1.212 0.693 -1.610; H -2.215 1.027 -1.363; C -0.443 1.592 -2.558; H -0.857 1.538 -3.577; H -0.559 2.635 -2.242; C 0.988 1.194 -2.504; H 1.779 1.890 -2.751; C 1.285 -0.024 -1.849; H 2.329 -0.282 -1.705"}}, {"species": "H", "spin_in_ωB97M-V": "doublet"}, {"species": "IrH(chd)", "spin_in_ωB97M-V": "singlet", "spins_relaxed_in_DFT": ["singlet"], "in_PBE0-D3(BJ)": {"ligands": [{"ligand": "chd", "count": 1, "distances_Å": {"Ir–C": [2.035, 2.035, 2.161, 2.162]}, "summed_bond_order": 2.38, "intrinsic_charge_e": -0.08}, {"ligand": "H", "count": 1, "distances_Å": {"Ir–H": [1.643]}, "summed_bond_order": 0.72, "intrinsic_charge_e": -0.32}], "centre's_charge_e": {"intrinsic": 0.4, "Bader": 0.36}, "atoms_Å": "Ir 0.000 0.000 0.000; C 1.414 1.341 0.935; H 1.141 2.067 1.690; C 1.350 1.632 -0.428; H 1.025 2.598 -0.794; C 1.521 0.461 -1.271; H 1.258 0.588 -2.319; C 2.689 -0.462 -1.008; H 2.546 -1.376 -1.587; H 3.614 0.002 -1.370; C 2.759 -0.782 0.490; H 3.720 -0.488 0.925; H 2.651 -1.855 0.656; C 1.636 -0.068 1.209; H 1.470 -0.385 2.236; H -0.802 -1.408 -0.269"}}, {"species": "cyclo[C(CH2)CHCHCHCH]", "spin_in_ωB97M-V": "singlet", "in_PBE0-D3(BJ)": {"bond_lengths_Å": {"C–H": [1.08], "C–C": [1.34, 1.35, 1.47]}, "atoms_Å": "C 0.000 0.000 0.000; H 0.631 -0.708 0.524; H 0.177 0.136 -1.060; C -0.958 0.679 0.636; C -1.875 1.660 0.051; H -1.878 1.952 -0.988; C -2.681 2.106 1.033; H -3.470 2.838 0.933; C -2.323 1.437 2.288; H -2.811 1.609 3.237; C -1.302 0.590 2.058; H -0.804 -0.052 2.769"}}], "relaxed_again_in_plane_waves": {"method": "From the same search, relaxed in rev-vdW-DF2 with the spin held, and with vibrations by finite differences. Its entropy is harmonic, at 1 bar, with softer modes raised to 50 cm⁻¹.", "species": [{"species": "Ir(MeCp)(chd)", "in_rev-vdW-DF2": {"spin": "singlet", "entropy_at_298_K_J_per_mol_K": 459, "wavenumbers_cm⁻¹_(imaginary_as_negative)": "32 95 107 126 161 203 252 295 311 351 382 402 419 448 512 566 579 601 615 636 771 791 793 811 818 836 840 854 862 867 879 902 930 959 993 996 1006 1014 1020 1026 1039 1044 1087 1118 1164 1210 1218 1223 1238 1292 1306 1326 1354 1370 1375 1378 1395 1398 1432 1437 1444 1450 1456 2896 2910 2938 2950 2970 2997 3017 3023 3024 3074 3088 3133 3138 3146 3156"}}]}, "run_times": ["search over shapes, conformers and spins, with the learned potential OrbMol-v2, 2 runs (27 to 28 atoms): 103 to 128 s each on 16 vCPUs (Intel Xeon).", "rev-vdW-DF2 relaxations and vibrations in plane waves, in the DFT code (28 atoms): 2,084 s on 16 vCPUs (AMD EPYC).", "single points in four functionals in plane waves, in the DFT code, 4 runs (27 to 28 atoms): 85 to 114 s each on 16 vCPUs (AMD EPYC).", "PBE0-D3(BJ) relaxations and vibrations, in the DFT code, 2 runs (27 to 28 atoms): 504 to 1,019 s each on 16 vCPUs (AMD EPYC).", "single points in four functionals, with PBE0's charges and bond orders, in the DFT code, 3 runs (27 to 28 atoms): 141 to 219 s each on 16 vCPUs (AMD EPYC).", "survey of the ways to fall apart, with the learned potential OrbMol-v2 (28 atoms): 47 s on 16 vCPUs (Intel Xeon).", "PBE0 single points without and with spin–orbit coupling, in the DFT code, 5 runs (15 to 28 atoms): 14 to 182 s each on 8 vCPUs (AMD EPYC).", "CCSD(T) in a triple-zeta basis, and MP2 in a quadruple-zeta one, in the DFT code, 3 runs (27 to 28 atoms): 71 to 254 s each on one H200.", "search over shapes, conformers and spins, with the learned potential OrbMol-v2, 6 runs (12 to 16 atoms): 22 to 150 s each on 4 vCPUs (AMD EPYC).", "PBE0-D3(BJ) relaxations and vibrations, in the DFT code, 3 runs (14 to 16 atoms): 158 to 708 s each on 8 vCPUs (AMD EPYC).", "single points in four functionals, with PBE0's charges and bond orders, in the DFT code, 4 runs (14 to 16 atoms): 269 to 495 s each on 8 vCPUs (AMD EPYC).", "PBE0 single points without and with spin–orbit coupling, in the DFT code, 5 runs (1 to 14 atoms): 4 to 109 s each on 4 vCPUs (AMD EPYC).", "CCSD(T) in a triple-zeta basis, and MP2 in a quadruple-zeta one, in the DFT code, in which at least one calculation stopped for want of memory, 2 runs (14 to 15 atoms): 291 to 372 s each on 16 vCPUs (AMD EPYC).", "CCSD(T) in a triple-zeta basis, and MP2 in a quadruple-zeta one, in the DFT code, 2 runs (14 to 15 atoms): 792 to 1,344 s each on 32 vCPUs (AMD EPYC).", "single points in four functionals in plane waves, in the DFT code, 7 runs (1 to 16 atoms): 71 to 107 s each on 8 vCPUs (AMD EPYC).", "PBE0-D3(BJ) relaxations and vibrations, in the DFT code, 4 runs (1 to 14 atoms): 3 to 55 s each on 4 vCPUs (AMD EPYC).", "single points in four functionals, with PBE0's charges and bond orders, in the DFT code, 4 runs (1 to 14 atoms): 4 to 61 s each on 4 vCPUs (AMD EPYC).", "CCSD(T) in a triple-zeta basis, and MP2 in a quadruple-zeta one, in the DFT code, 4 runs (12 to 16 atoms): 19 to 274 s each on 16 vCPUs (AMD EPYC).", "CCSD(T) in a triple-zeta basis, and MP2 in a quadruple-zeta one, in the DFT code (1 atoms): 2 s on 4 vCPUs (AMD EPYC).", "search for a saddle point, with the learned potential OrbMol-v2 (28 atoms): 376 s on 16 vCPUs (AMD EPYC).", "PBE0-D3(BJ) saddle search and vibrations, in the DFT code (28 atoms): 355 s on 16 vCPUs (AMD EPYC)."]}